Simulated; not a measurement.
{"film": "amorphous In–Ti oxide (In:Ti = 5:1)", "defect": "an oxygen vacancy", "series": "Oxygen vacancies in amorphous In–Ti oxide (In:Ti = 5:1), from site to site", "method": "Plane-wave PAW DFT in our DFT code, at the one k-point (¼, ¼, ¼) and at the film's own fixed lattice. r²SCAN found the structures, with the middle of a smooth cutoff at 330 eV in the searches and then at 540 eV. HSE06, DD-PBE0 and HISS are single points at those structures, at 510 eV. DD-PBE0 has 1/ε∞ = 0.24 of exact exchange, by the film's calculated ε∞, and HISS is a double range-separated hybrid. An even number of electrons was relaxed without spin, and then tested for a lower magnetic state in r²SCAN, but in the hybrids' single points only at saddles with a narrow gap, and where Ti has about a fifth or more of r²SCAN's highest filled level. \"HSE06, relaxed\" is no single point, but has each structure converged again in HSE06. At each charge DFT relaxed starting structures about the site, and for a full shell that stayed there a learned potential proposed more. The lowest form at the site was taken, which needn't be the lowest in the cell. Where hops were searched, it then settled, step by step, into any lower minimum that it reaches with its electrons kept, either over less than 0.2 eV or, if that minimum is no hop away, by a way no higher than its lowest hop. Values are for the settled form unless they say otherwise. No search was made for single electrons on one or two Ti ions, which r²SCAN may not hold. A vacancy lies at that O site of the perfect film which is left over when all O are matched to those by the least movement, so it can move while trapped electrons stay on some of the same metals. An ionised one often settles at another site, and its main level then includes that move. Annealing, which wasn't done, would let an ionised one find lower sites and the glass close up further about it, and so raise its levels. Where no other start held two electrons, some moved metals or an O by 1 to 3 Å to make room for them, and how fast such a form arises is unknown. A formation energy has the Fermi level at the conduction edge, counts O from ½O₂ and H from ½H₂ at rest, and has Kumagai and Oba's correction for a charge's images. A level (q/q′) is the Fermi level at which those charges tie. Levels are counted from the same method's conduction edge in the perfect cell, with its atoms at rest, so a negative one is in the gap and a positive one in the band. That edge is at Γ, from a 2×2×2 mesh. Electrons that spread over more than a quarter of the atoms are the band's, and give no value. Atoms' shares and charges, lengths and harmonic wavenumbers are r²SCAN's. A free energy adds the ideal gas and three modes for each atom that comes or goes, and no other change in the film's vibrations or edges. To see whether the glass itself had relaxed, each full shell's form was undone, with any missing O put back in the best of up to 25 holes. A form one hop away wasn't, and may include such a gain. It's the end of one of the lowest few hops, and others may end lower. A metal counts as bonded to O and to H within 2.65 and 2.45 Å for In and 2.55 and 2.3 Å for Ti. A bond to O is broken or made if it passes that by 0.15 Å on both sides. Coordinates are in Å from the O, the vacant site, the H or the middle of two H.", "film's_making": "The film is modelled by 6 cubic and periodic cells of 155 atoms, with no surface and no hydrogen of their own. They're fully oxidised (In at +3, Ti at +4), so no cation dopes them, and they have no carriers. A learned potential cooled each from a melt, at 30 K/ps from 1,900 to 700 K, at no pressure. Its cations began mixed at random, and cells so small can't show whether they would separate. 1 more of this film's cells was dropped for beginning to crystallise. r²SCAN relaxed the cells to zero pressure, though a cube keeps a shear stress, mostly of 1 to 2 GPa, and aged them: it put a vacancy (neutral, and +2) or a proton at each O, or a hydride beside each metal atom, relaxed, undid that and relaxed again, and kept forms that were over 0.04 eV lower with no O–O or metal–metal bond. A wider search can still find lower ones. A sputtered or ALD film isn't made so, and its structure may differ.", "known_errors": "A random sample of defects was repeated, across some tens of amorphous oxides of In or Sn with various other cations. At the same structures, 34 r²SCAN levels differed in VASP by 0.03 eV, and 70 formation energies by 0.05 (root mean squares; 2 and 4% of the gap). From each method's conduction edge, 136 levels lay on average 0.53 eV higher in r²SCAN than in the RPA with G₀W₀'s edge, and 0.38 higher in HSE06 (20 and 14% of G₀W₀'s gap). DD-PBE0's and HISS's differed from the RPA's by 2 and 4% of it (root mean squares), though their gaps are 19 and 23% wider. None of those was a one-electron level, or that of a hydroxyl's own search. The following tests are of the same methods in amorphous In–Ga–Zn oxides, and not in this film. At 34 sites r²SCAN's search was repeated with twice the effort and another seed. Of their 60 forms, 49 kept their energy within 0.05 eV. Seven came out lower, by up to 0.4 eV (about 30% of r²SCAN's gap), and four higher, by up to 0.75. Forms in five compositions were relaxed again in cells eight times as large, in r²SCAN at the lower cutoff and with no new search. Some bare vacancies then gave their electrons to the band, and fell by 0.4 to 1.5 eV (30% of r²SCAN's gap or more), so the small cell can hold forms that a film wouldn't. They were all three neutral ones whose filled level lay within 0.3 eV of the conduction edge, three of 13 from there to 0.7, and seven of nine at +1 within 0.6, but none of 13 deeper forms. With electrons kept at the defect, 39 levels moved by 0.05 eV (root mean square; 4% of that gap), and 81 formation energies by 0.06, but 20 others, in which more than five atoms move over 0.5 Å, by 0.18 (15%). Where the ionised vacancy barely stays at its site, how far it settles depends on the search. ", "lab_check": "Nothing that this method gives for defects in this film has been checked against measurements. Against six measured amorphous oxides with Sn or Mg, HSE06's gaps were on average 31% too narrow, and HISS's and DD-PBE0's 12 and 15% off (root mean squares). What follows is of the same method in oxides of In, Ga and Zn alone. We found no measured thermodynamic level or formation energy of this defect in an amorphous film, so those and their trends with composition are unchecked. In crystalline ZnO, each method makes the vacancy deep, with no stable +1 charge, as is observed. Its filled level's depth there was 32% (1.0 eV) less than its absorption peak's energy in HSE06, which misses our bar of 0.8 eV, and 9 to 11% less in DD-PBE0 and HISS. With no bar set, 53 neutral vacancies' filled levels in amorphous InGaZnO₄ were compared with the mean optical depths of states in two sorts of transistor, which were put down to vacancies only by comparison with DFT. On average HSE06's were 17 and 31% too shallow, DD-PBE0's 36 and 13% too deep, and HISS's within 15%. HSE06's gap of amorphous InGaZnO₄ is 21% under measured ones, and DD-PBE0's and HISS's are 8 to 9% over.", "cell": {"atoms": "In50 Ti10 O95", "side_Å": 12.6, "film's_density_g/cm³": 6.37}, "site": "cell 4, site 154 (In3Ti), an O that was chosen at random, apart from its cell's others", "that_O_in_the_perfect_film": {"its_metals_(and_how_many_O_each_has)": "In at 2.12 Å (6 O), In at 2.13 Å (6 O), In at 2.14 Å (6 O), Ti at 2.15 Å (6 O)", "Bader_charge_e": -1.28, "electron's_potential_energy_over_the_mean_at_O_eV": -0.03, "atoms_within_3.5_Å_xyz": "O 0.00 0.00 0.00; In -0.39 0.16 2.07; In 2.11 -0.06 -0.29; In -0.50 -2.07 -0.22; Ti -0.46 2.07 -0.38; O -0.42 1.20 -2.21; O 1.42 2.30 -0.19; O -0.51 2.21 1.55; O -0.38 -1.97 1.95; O -2.39 1.51 -0.15; O 1.77 -2.22 -0.38; O 2.19 0.26 1.90; O -2.58 -1.81 0.29; O 2.21 -0.31 -2.46; O -0.34 -2.48 -2.42"}, "cell's_gap_eV": {"r²SCAN": 1.74, "HSE06": 2.7, "DD-PBE0": 3.32, "HISS": 3.63, "HSE06, relaxed": 2.75}, "calculated_static_permittivity_in_the_correction": 18.1, "charges": [{"charge": "+2", "starting_structures": "28, of which 5 went to another place or bonding", "has_settled_at_another_O_site": {"its_metals_(and_how_many_O_each_has)": "Ti at 1.84 Å (5 O), In at 2.04 Å (6 O), In at 2.15 Å (7 O)", "Bader_charge_e": -1.23, "electron's_potential_energy_over_the_mean_at_O_eV": 0.36}, "from_the_chosen_site_Å": 7.04, "film's_change": {"furthest_move": "O by 2.47 Å", "move_over_0.5_Å": "4 O", "bonds_broken": "6 In–O and 2 Ti–O", "bonds_made": "6 In–O and 2 Ti–O"}, "atoms_within_3.5_Å_xyz": "O -0.33 -1.84 -0.05; Ti -0.74 -1.01 1.59; In -0.01 -0.85 -1.89; O 2.00 0.11 0.80; In 1.30 1.91 -0.15; O -0.96 2.19 -0.25; O -1.96 0.29 1.51; O 1.20 0.89 -2.00; O 0.31 -0.55 2.95; O 0.72 2.35 1.89; O -1.48 0.62 -2.68; Ti -2.04 2.05 -1.68; In -1.68 2.40 1.74; O 1.73 -2.00 -2.20; Ti 3.04 -1.36 0.92", "formation_energy_eV": {"r²SCAN": 2.46, "HSE06": 2.47, "DD-PBE0": 3.05, "HISS": 3.43, "HSE06, relaxed": 2.52}, "of_which_the_images'_correction_in_r²SCAN_eV": 0.31, "formation_energy_at_the_chosen_site,_before_it_settles_eV": {"r²SCAN": 3.65, "HSE06": 3.93, "DD-PBE0": 4.48, "HISS": 5.24}}, {"charge": "+1", "starting_structures": "4, of which 4 gave electrons to the conduction band", "no_form": "r²SCAN found none here, and the hybrids weren't tried."}, {"charge": "0", "starting_structures": "35", "trapped_electrons": {"of_the_highest_filled_level": "In with 3 O has 24% (and gains 0.82 e), In with 5 O has 9% (and gains 0.27 e)", "closest_of_those_metals": "In–In at 2.98 Å, against 3.20 in the perfect film"}, "film's_change": {"furthest_move": "O by 0.79 Å", "move_over_0.5_Å": "1 O", "bonds_broken": "2 In–O", "bonds_made": "2 In–O"}, "atoms_within_3.5_Å_xyz": "In -0.44 0.20 1.77; In -0.45 -2.07 -0.16; In 2.19 0.04 -0.29; Ti -0.52 2.26 -0.42; O -0.41 1.12 -2.07; O 1.35 2.08 -0.32; O -2.35 1.52 -0.21; O 1.78 -2.12 -0.38; O -0.53 2.34 1.47; O 2.35 0.29 1.85; O -2.56 -1.80 0.31; O -0.29 -2.73 1.84; O 2.22 -0.28 -2.46; O -0.34 -2.44 -2.39", "trapped_electrons'_Kohn–Sham_level_eV": {"r²SCAN": -0.86, "HSE06": -1.38, "DD-PBE0": -1.98, "HISS": -1.84, "HSE06, relaxed": -1.47}, "formation_energy_eV": {"r²SCAN": 3.76, "HSE06": 3.52, "DD-PBE0": 3.52, "HISS": 4.04, "HSE06, relaxed": 3.53}}], "level_(+2/0)_from_the_conduction_edge_eV": {"r²SCAN": 0.65, "HSE06": 0.52, "DD-PBE0": 0.24, "HISS": 0.31, "HSE06, relaxed": 0.5}, "stable_charge_at_the_conduction_edge,_before_any_hop": {"r²SCAN": "+2", "HSE06": "+2", "DD-PBE0": "+2", "HISS": "+2", "HSE06, relaxed": "+2"}, "those_methods_agree_on_it": true, "levels_with_every_charge_at_the_chosen_site_eV": {"(+2/0)": {"r²SCAN": 0.06, "HSE06": -0.21, "DD-PBE0": -0.48, "HISS": -0.6}}, "repeats": [{"method": "r²SCAN in VASP 6.6.1, with its usual PAW potentials (In_d, Ti_sv, O and H), at 600 eV and at the same k-point and structures. Where a filled level lies within 0.5 eV of the conduction edge, the lower of a singlet and a triplet is taken. A charged cell's PBEsol start warns of BRMIX, as it begins from neutral atoms. The gases, the alignment, the gap and the edge are VASP's own, the last two from a run at Γ alone.", "cell's_gap_eV": 1.73, "formation_energy_by_charge_eV": {"+2": 2.57, "0": 3.81}, "level_(+2/0)_from_the_conduction_edge_eV": 0.62}], "note_on_the_runs": "A run of rough relaxations has up to four, with the time of all and the steps of the longest.", "run_times": ["rough r²SCAN relaxations of a search, in our DFT code, 31 runs (154 to 155 atoms): 79 to 1,560 s each on 4 vCPUs (AMD EPYC, AMD EPYC 9755, Intel Xeon).", "relaxations with a learned potential, and not DFT, 2 runs (154 atoms): 6 to 7 s each on one shared H100.", "r²SCAN relaxation and single point, in our DFT code, 4 runs (154 to 155 atoms): 200 to 234 s each on 8 vCPUs (AMD EPYC).", "single points in HSE06, DD-PBE0, HISS, with the search for lower states, in our DFT code, 4 runs (154 to 155 atoms): 41 to 55 s each on one H100.", "HSE06 relaxation and single point, in our DFT code, 4 runs (154 to 155 atoms): 23 to 42 s each on one H100.", "the molecule O₂ in each method, in our DFT code (2 atoms): 331 s on 8 vCPUs (AMD EPYC 9755).", "r²SCAN force constants by finite differences, in our DFT code (155 atoms): 207 s on 8 vCPUs (AMD EPYC).", "single points in r²SCAN, HSE06, DD-PBE0, HISS, with the search for lower states, in our DFT code (155 atoms): 114 s on one H100.", "single points in HSE06, with the search for lower states, in our DFT code (155 atoms): 37 s on one H100."]}